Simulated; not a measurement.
{"formula": "AgFeSe2", "space_group": "I-42d", "property": "relaxed structure and ground state", "method": {"name": "B3LYP", "program": "dft", "in_general": "The crystal is relaxed with density functional theory in a plane-wave PAW code, using B3LYP, a hybrid functional that was fitted to molecules, with a fifth of exact exchange, with spin. DFT starts from a learned potential's guess (PET-MAD or PET-OMat) where that lies near the starting structure, and from the starting structure too where the guess goes far. A few collinear magnetic orders are tried wherever a moment survives, and the relaxation keeps the starting symmetry unless such an order lowers it. All this is at 0 K, for perfectly ordered crystals, without zero-point energy, spin–orbit coupling, a Hubbard U or long-range dispersion forces. Here r²SCAN relaxes each crystal first and searches its magnetic orders. B3LYP then relaxes it again on a coarser k-mesh, and its energy is corrected to the usual mesh by the change that r²SCAN shows between the two. In HSE06, where we tested it, that leaves an error of about 2 meV per atom in an insulator, and up to 20 in a metal. Where both functionals give a crystal no moments and a gap of over 0.15 eV, and r²SCAN shows that the coarser mesh displaces its structure, that is corrected in the same way."}, "caution": "Some of these results are doubtful; see the notes after them.", "structure": {"cell": {"a": 6.056, "c": 11.272}, "sites": [["Ag", "4a", 0, 0, 0], ["Fe", "4b", 0, 0, 0.5], ["Se", "8d", 0.2933, 0.25, 0.125]], "relaxed_in": "B3LYP", "starting_structure": "a calculated one from the Alexandria database", "before_relaxation": {"space_group": "I-42d", "cell": {"a": 5.92, "c": 11.084}, "sites": [["Ag", "4a", 0, 0, 0], ["Fe", "4b", 0, 0, 0.5], ["Se", "8d", 0.2869, 0.25, 0.125]]}}, "values": {"volume_Å3_per_atom": 25.84, "density_g_per_cm3": 5.17, "formation_energy_eV_per_atom": -0.452, "band_gap_eV": 1.92, "least_direct_gap_eV": 2.09, "magnetic_order": "antiferromagnetic", "net_spin_moment_μB_per_formula_unit": 0.0, "largest_atomic_spin_moment_μB": 3.64}, "notes_on_the_results": {"notes": ["Relaxed AgFeSe₂: space group I-42d, 8 atoms in the primitive cell, 25.84 Å³ per atom, 5.17 g/cm³", "Neighbours: Ag has 4 Se at 2.73 Å [AgSe₄ tetrahedron, angles 105 to 118°]. Fe has 4 Se at 2.42 Å [FeSe₄ tetrahedron]. Se has 2 Fe at 2.42 Å (118° apart) and 2 Ag at 2.73 Å.", "Formation energy: −0.452 eV per atom, from fcc Ag (space group Fm-3m), ferromagnetic bcc Fe (space group Im-3m) and trigonal Se (space group P3_121).", "Magnetism: antiferromagnetic, with no net moment. Spins are opposed in all of the Fe–Fe pairs at 4.14 Å. The spins form alternating (001) layers, 2.8 Å apart. The moments within atomic spheres, whose radii are about 0.4 of each atom's shortest bond and so grow with it, are Fe ±3.64 μB. This order is the lowest that a search in r²SCAN found from 11 collinear starts. B3LYP didn't give both parallel and opposed spins in states that can be compared, so no energy between orders is given. In r²SCAN itself, the best order with opposed spins lies 432 meV per Fe below parallel spins. The parallel state has little or no gap there.", "r²SCAN had relaxed the crystal to 24.02 Å³ per atom.", "In our tests HSE06 gave gaps of over 1 eV to several magnetic chalcogenides of V to Ni that may really be metals. So this one's gap may be false too, and its energy and structure are less sure than usual.", "Band gap (B3LYP): 1.92 eV, indirect, from the zone-boundary point k = (0.5, 0.5, 0) to the zone-boundary point k = (0, 0, 1). The least direct gap is 2.09 eV, at the zone-boundary point k = (0.5, 0.5, 0). On this structure r²SCAN's gap is 0.76 eV, and its least direct gap is 1.03 eV. Here k is in the reciprocal axes of the conventional cell."], "on_the_method": {"caveats": ["In our tests HSE06 gave gaps of over 1 eV to several magnetic chalcogenides of V to Ni that may really be metals. So this one's gap may be false too, and its energy and structure are less sure than usual."]}}, "run_times": {"this_calculation": ["The learned potential PET-OMat, first guess at the structure, which DFT may not use (8 atoms): 9 s on 4 vCPUs (AMD EPYC).", "r²SCAN single point, 17 runs (8 atoms): from 8 s (200 k-points, light settings) to 33 s (432 k-points, spin-polarised) on 4 vCPUs (AMD EPYC), summing to 4.4 min.", "r²SCAN single point, 4 runs (16 atoms, spin-polarised, light settings): from 16 s (100 k-points) to 37 s (108 k-points) on 16 vCPUs (AMD EPYC), summing to 94 s.", "r²SCAN relaxation, 2 runs (8 atoms, spin-polarised, 5 steps): 9 s (5×5×5 k-mesh) and 10 s (200 k-points) on 16 vCPUs (AMD EPYC).", "B3LYP single point, 3 runs (8 atoms, spin-polarised): from 22 s (32 k-points) to 1.9 min (75 k-points) on 16 vCPUs (Intel Xeon), summing to 3.7 min.", "PBEsol+U single point (8 atoms, 16 k-points, spin-polarised): 5 s on 4 vCPUs (AMD EPYC).", "B3LYP single point (8 atoms, 75 k-points, spin-polarised): 3.4 min on 16 vCPUs (Intel Xeon).", "PBEsol+U single point, 3 runs (8 atoms, 16 k-points, spin-polarised): 6 to 26 s each on 4 vCPUs (AMD EPYC), summing to 40 s.", "PBEsol+U search for the lowest filling of the orbitals (8 atoms, 16 k-points, spin-polarised, light settings): 98 s on 4 vCPUs (AMD EPYC).", "B3LYP single point, with its SCF unconverged, 2 runs (8 atoms, 75 k-points, spin-polarised): 64 s to 2.0 min each on 16 vCPUs (Intel Xeon).", "B3LYP relaxation, 2 runs (8 atoms, 75 k-points, spin-polarised): 3.1 min (5 steps) and 3.9 min (6 steps) on 16 vCPUs.", "r²SCAN single point with band energies (8 atoms, 200 k-points, bands at 97 k-points, spin-polarised): 14 s on 16 vCPUs (AMD EPYC).", "r²SCAN single point with band energies (8 atoms, 200 k-points, bands at 18 k-points, spin-polarised): 23 s on 4 vCPUs (AMD EPYC).", "B3LYP single point with band energies (8 atoms, 32 k-points, bands at 3 k-points, spin-polarised): 67 s on 16 vCPUs (Intel Xeon).", "Together these used 5.9 vCPU-hours."]}}